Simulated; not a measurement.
{"formula": "MgCrP4O12", "space_group": "C2/c", "property": "band gap", "method": {"name": "HSE06, without phonons or spin–orbit coupling", "program": "dft", "known_error": "In our tests on 44 magnetic insulators of 3d metals, HSE06 missed the measured gap, mostly an edge of absorption, by 0.7 eV on average, and was usually too wide."}, "notes": ["Excitations within a partly filled d shell can absorb light far below this gap.", "Coordinates of k are in the reciprocal axes of the conventional cell.", "The remaining notes are on the crystal's structure and ground state.", "r²SCAN+U can choose the wrong magnetic order, or give one to a crystal that really has none."], "caution": "The crystal's structure or ground state is in some doubt; see the notes after the results.", "values": {"band_gap_eV": 3.71, "gap_type": "direct", "valence_top_at": "Γ", "conduction_bottom_at": "Γ", "least_direct_gap_eV": 3.71, "sizes_of_the_largest_moments_within_atomic_spheres_μB": {"Cr": 3.17}}, "structure": {"cell": {"a": 12.267, "b": 8.253, "c": 9.935, "beta": 119.89}, "sites": [["Mg", "4e", 0, 0.5523, 0.25], ["Cr", "4c", 0.25, 0.25, 0], ["P", "8f", 0.0083, 0.2385, 0.475], ["P", "8f", 0.1972, 0.0056, 0.6903], ["O", "8f", 0.0332, 0.3803, 0.4053], ["O", "8f", 0.0321, 0.2605, 0.9067], ["O", "8f", 0.0918, 0.1242, 0.1628], ["O", "8f", 0.1312, 0.1259, 0.5463], ["O", "8f", 0.2008, 0.424, 0.8283], ["O", "8f", 0.2364, 0.0858, 0.84]], "relaxed_in": "r²SCAN+U (U = 1 eV on Cr)", "starting_structure": "a calculated one from the Materials Project"}, "ground_state": {"method": "r²SCAN+U", "program": "dft", "energy_above_hull_meV_per_atom": 35, "band_gap_eV": 1.75, "magnetic_order": "ferromagnetic", "kind_of_order_is_decided_in_this_method": false}, "notes_on_the_results": {"notes": ["Both edges belong to the majority spin.", "The valence bands are as high at the zone-boundary point k = (1, 0, 0), to within 0.01 eV.", "The remaining notes are on the crystal's structure and ground state.", "The magnetic order is undecided, since the lowest states are too close to rank with confidence."]}, "run_times": {"this_property": ["HSE06 single point with band energies (36 atoms, 18 k-points, bands at 4 k-points, spin-polarised): 1.7 min on 16 vCPUs (AMD EPYC)."]}}